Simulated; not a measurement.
{"formula": "TlAgCd2F8", "space_group": "Pmmm", "property": "orbital make-up of the electronic states", "method": {"name": "r²SCAN, with Löwdin's projections of the states", "program": "our DFT code", "known_error": "In our tests on 61 crystals, our DFT code and VASP agreed within 0.05 eV on a centre and 1 point on a share nine times in ten, but another choice of orbitals often changes a share by 10 to 60% of itself, and typically moves a centre by 0.1 eV, or by 0.3 for an early metal's d and 0.7 for a metal's p."}, "notes": ["Our DFT code projects the states on free atoms' orbitals, made orthogonal by Löwdin's method, and our own script averages over energy, so counts and shares are approximate.", "A shell's centre is the mean energy of the middle 80% of its filled states, over all its element's atoms, and its marks are the means around their 10% and 90% points. Its count includes its share of the bonds, so a formally empty shell has one too.", "What a shell has below the lowest energy that is counted, as in the 2s bands of N, O and F, is left out, so its count can be short.", "In our tests against measurement (in arXiv:1505.05245 and arXiv:2007.11150), r²SCAN put the d states of Zn and Cd 1.6 to 3.2 eV too high.", "Energies are from the Fermi level, and states are counted down to −12 eV, or −17 for Tl 6s and Cd 4d. A shell may have gaps between its marks, so its centre is a mean and needn't be a level. Weight in a distant band can pull a mark far out, and the centre too.", "Densities of states are of both spins, and are converged to about 5%, except beside narrow peaks and in dips. Those at the Fermi level are averaged over about 0.1 eV, so beside a steep edge they take in its tail.", "The rest of the states lies in shells that aren't named, such as most elements' outer s, or in no orbital, as between the atoms. Most metals' empty p shells aren't projected on, so their neighbours' counts and shares take in part of that weight.", "These states are calculated without spin–orbit coupling, which would split Tl 6p.", "The remaining notes are on the crystal's structure and ground state.", "r²SCAN puts Cu's and Ag's filled d levels too high, so such a compound's gap is typically 1 to 2 eV too narrow, and can close."], "structure": {"cell": {"a": 3.929, "b": 5.442, "c": 7.641}, "sites": [["Tl", "1a", 0, 0, 0], ["Ag", "1c", 0, 0, 0.5], ["Cd", "2t", 0.5, 0.5, 0.2594], ["F", "2o", 0.5, 0.2421, 0], ["F", "2p", 0.5, 0.2629, 0.5], ["F", "4u", 0, 0.2591, 0.2233]], "relaxed_in": "r²SCAN", "starting_structure": "a calculated one from the Alexandria database"}, "values": {"filled_shells": {"Tl 6s": {"electrons_per_atom": 0.7, "centre_eV": -7.77, "lower_mark_eV": -8.3, "upper_mark_eV": -5.9}, "Tl 6p": {"electrons_per_atom": 0.5, "centre_eV": -5.55, "lower_mark_eV": -6.9, "upper_mark_eV": -4.4}, "Ag 4d": {"electrons_per_atom": 9.9, "centre_eV": -0.87, "lower_mark_eV": -2.7, "upper_mark_eV": -0.3}, "Cd 4d": {"electrons_per_atom": 10.0, "centre_eV": -7.55, "lower_mark_eV": -8.0, "upper_mark_eV": -5.5}, "F 2p": {"electrons_per_atom": 5.7, "centre_eV": -4.57, "lower_mark_eV": -6.9, "upper_mark_eV": -3.2}}, "states_at_the_fermi_level_per_eV_per_atom": 0.11, "mean_states_per_eV_per_atom_in_ranges_from_the_fermi_level": {"−1.5 to 0 eV": 0.55, "−0.3 to 0 eV": 0.26, "0 to 0.3 eV": 0.039, "0 to 1.5 eV": 0.076}, "shares_at_the_fermi_level_percent": {"Ag 4d": 70, "F 2p": 22, "Tl 6s": 4, "the rest": 4}, "states_at_the_fermi_level_per_eV_per_atom_of_its_element": {"Tl 6s": 0.048, "Tl 6p": 0.001, "Ag 4d": 0.94, "Cd 4d": 0.001, "F 2p": 0.036}}, "ground_state": {"method": "r²SCAN", "program": "our DFT code", "energy_above_hull_meV_per_atom": 30, "magnetic_order": "none"}, "notes_on_the_results": {"notes": ["Within 1.5 eV of the Fermi level the density of states, per eV and atom and averaged over about 0.1 eV, is highest (1.57) at −1.15 eV. It stays above half of that from −1.23 to −1.02 eV. Unaveraged, it is under 0.002, as in a gap or a very light band, from about −2.66 to −1.26 eV."]}, "run_times": {"this_property": ["Our DFT code, r²SCAN single point with density of states (12 atoms, 315 k-points, 1,836-point k-mesh for the density of states): 27 s on 16 vCPUs (Intel Xeon)."]}}